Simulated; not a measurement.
{"formula": "Zn2InGaO5", "space_group": "P6_3/mmc", "property": "infrared spectrum", "method": {"name": "r²SCAN, from the harmonic vibrations at Γ and the Born charges", "program": "dft", "known_error": "In our tests of r²SCAN on 200 measured infrared and Raman lines of 41 crystals, half of the frequencies were within 1.6% and nine in ten within 7%, soft ones worst, but no intensity was compared with a measurement."}, "notes": ["By symmetry, the optical modes are 3A1g + 3E1g + 5E2g, seen in Raman spectra alone; 5A2u + 5E1u, seen in infrared spectra alone; and 5B1g + 4B2u + 4E2u, seen in neither.", "Only a few kinds of bond are examined in naming a mode's motion, so it may also stretch others.", "The lines are at their harmonic, transverse frequencies. Stability away from Γ wasn't calculated. Intensities are areas, averaged over directions and for a mole of the formula as it's written. A relative one has the largest as 100, and is null where symmetry forbids the line. Brackets give the direction of the field that is absorbed. Only the main shares of the kinetic energy are given.", "The remaining notes are on the crystal's structure and ground state.", "The gap of an oxide of Zn, Cd, In or tetravalent Sn in r²SCAN is often half the real one."], "values": {"infrared_active_lines": 10, "strongest_line_cm-1": 347, "its_intensity_km_per_mol": 1573, "total_intensity_km_per_mol": 5108, "highest_polar_longitudinal_frequency_cm-1": 636, "lines": [{"frequency_cm-1": 38, "symmetry": "E2g", "relative_intensity": null, "raman_active": true, "kinetic_energy": "Zn 51%, Ga 30%, O 19%"}, {"frequency_cm-1": 44, "symmetry": "E2u", "relative_intensity": null, "raman_active": false, "kinetic_energy": "In 76%, O 19%"}, {"frequency_cm-1": 62, "symmetry": "E1u (⊥ c)", "relative_intensity": 0, "raman_active": false, "kinetic_energy": "In 52%, Zn 18%, O 17%"}, {"frequency_cm-1": 90, "symmetry": "B2u", "relative_intensity": null, "raman_active": false, "kinetic_energy": "In 56%, Zn 31%"}, {"frequency_cm-1": 97, "symmetry": "E1g", "relative_intensity": null, "raman_active": true, "kinetic_energy": "Zn 88%"}, {"frequency_cm-1": 99, "symmetry": "E2u", "relative_intensity": null, "raman_active": false, "kinetic_energy": "Zn 84%"}, {"frequency_cm-1": 104, "symmetry": "B1g", "relative_intensity": null, "raman_active": false, "kinetic_energy": "Ga 43%, Zn 31%, O 26%"}, {"frequency_cm-1": 146, "symmetry": "E2g", "relative_intensity": null, "raman_active": true, "kinetic_energy": "Ga 54%, Zn 37%"}, {"frequency_cm-1": 146, "symmetry": "E1u (⊥ c)", "relative_intensity": 0, "raman_active": false, "kinetic_energy": "Ga 54%, Zn 37%"}, {"frequency_cm-1": 156, "symmetry": "A2u (∥ c)", "relative_intensity": 6, "raman_active": false, "kinetic_energy": "In 39%, Ga 33%, O 27%"}, {"frequency_cm-1": 199, "symmetry": "A1g", "relative_intensity": null, "raman_active": true, "kinetic_energy": "Zn 90%"}, {"frequency_cm-1": 242, "symmetry": "B1g", "relative_intensity": null, "raman_active": false, "kinetic_energy": "Zn 60%, Ga 28%"}, {"frequency_cm-1": 243, "symmetry": "B2u", "relative_intensity": null, "raman_active": false, "kinetic_energy": "Zn 59%, In 38%"}, {"frequency_cm-1": 253, "symmetry": "A2u (∥ c)", "relative_intensity": 9, "raman_active": false, "kinetic_energy": "Zn 62%, In 25%"}, {"frequency_cm-1": 342, "symmetry": "E1g", "relative_intensity": null, "raman_active": true, "kinetic_energy": "O 100%"}, {"frequency_cm-1": 342, "symmetry": "E2g", "relative_intensity": null, "raman_active": true, "kinetic_energy": "O 99%"}, {"frequency_cm-1": 347, "symmetry": "E2u", "relative_intensity": null, "raman_active": false, "kinetic_energy": "O 81%, In 19%"}, {"frequency_cm-1": 347, "symmetry": "E1u (⊥ c)", "relative_intensity": 100, "raman_active": false, "kinetic_energy": "O 81%, In 19%"}, {"frequency_cm-1": 361, "symmetry": "A2u (∥ c)", "relative_intensity": 71, "raman_active": false, "kinetic_energy": "O 60%, Ga 38%"}, {"frequency_cm-1": 416, "symmetry": "E2g", "relative_intensity": null, "raman_active": true, "kinetic_energy": "O 85%", "motion": "stretches Zn–O"}, {"frequency_cm-1": 416, "symmetry": "E1u (⊥ c)", "relative_intensity": 79, "raman_active": false, "kinetic_energy": "O 85%", "motion": "stretches Zn–O"}, {"frequency_cm-1": 418, "symmetry": "E1g", "relative_intensity": null, "raman_active": true, "kinetic_energy": "O 89%", "motion": "stretches Zn–O"}, {"frequency_cm-1": 418, "symmetry": "E2u", "relative_intensity": null, "raman_active": false, "kinetic_energy": "O 89%", "motion": "stretches Zn–O"}, {"frequency_cm-1": 447, "symmetry": "B1g", "relative_intensity": null, "raman_active": false, "kinetic_energy": "O 87%"}, {"frequency_cm-1": 497, "symmetry": "A2u (∥ c)", "relative_intensity": 27, "raman_active": false, "kinetic_energy": "O 95%"}, {"frequency_cm-1": 566, "symmetry": "A1g", "relative_intensity": null, "raman_active": true, "kinetic_energy": "O 96%", "motion": "stretches Ga–O"}, {"frequency_cm-1": 566, "symmetry": "B2u", "relative_intensity": null, "raman_active": false, "kinetic_energy": "O 96%", "motion": "stretches Ga–O"}, {"frequency_cm-1": 570, "symmetry": "E1u (⊥ c)", "relative_intensity": 31, "raman_active": false, "kinetic_energy": "O 88%", "motion": "stretches Ga–O"}, {"frequency_cm-1": 570, "symmetry": "E2g", "relative_intensity": null, "raman_active": true, "kinetic_energy": "O 88%", "motion": "stretches Ga–O"}, {"frequency_cm-1": 604, "symmetry": "B1g", "relative_intensity": null, "raman_active": false, "kinetic_energy": "O 82%, Ga 16%", "motion": "stretches Ga–O"}, {"frequency_cm-1": 619, "symmetry": "A2u (∥ c)", "relative_intensity": 0, "raman_active": false, "kinetic_energy": "O 89%", "motion": "stretches Zn–O and Ga–O"}, {"frequency_cm-1": 631, "symmetry": "B2u", "relative_intensity": null, "raman_active": false, "kinetic_energy": "O 88%", "motion": "stretches Zn–O"}, {"frequency_cm-1": 636, "symmetry": "B1g", "relative_intensity": null, "raman_active": false, "kinetic_energy": "O 94%", "motion": "stretches Zn–O"}, {"frequency_cm-1": 636, "symmetry": "A1g", "relative_intensity": null, "raman_active": true, "kinetic_energy": "O 94%", "motion": "stretches Zn–O"}]}, "structure": {"cell": {"a": 3.3, "c": 22.372}, "sites": [["Zn", "4f", "1/3", "2/3", 0.1357], ["In", "2a", 0, 0, 0], ["Ga", "2b", 0, 0, 0.25], ["O", "2c", "1/3", "2/3", 0.25], ["O", "4e", 0, 0, 0.1623], ["O", "4f", "1/3", "2/3", 0.0482]], "relaxed_in": "r²SCAN", "starting_structure": "a calculated one from the Materials Project"}, "ground_state": {"method": "r²SCAN", "program": "dft", "energy_above_hull_meV_per_atom": 16, "magnetic_order": "none"}, "notes_on_the_results": {"notes": ["The Born charges, as means over directions and each element's atoms, are 2.17 for Zn, 3.15 for In, 3.01 for Ga and −2.10 for O."]}, "run_times": {"this_property": ["r²SCAN DFPT Γ-point phonons, permittivity and Born charges with their ground state (18 atoms, 128 k-points, further k-points of its own for the field's response): 70 s on 16 vCPUs (AMD EPYC)."]}}